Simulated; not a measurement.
{"material": "amorphous SiO₂/largely crystalline HfO₂ with an oxide layer of Tm", "family": "dipole layers between amorphous silica and largely crystalline hafnia", "design": {"dopant": "Tm", "codopant": null, "share": 50}, "added_cations_1e14_per_cm2": {"Tm": 7.26}, "method": "Learned potentials made this structure. NEP89 quenched the two films, and PET-MAD relaxed them, and then, with every mass set to 25 u, melted the middle of the stack at 5000 K, held it at 3200 K for 4.5 ps, cooled it to 1400 K in 9 ps and then to 100 K, and relaxed it. r²SCAN in our DFT code at 500 eV (PAW, Γ point, dipole correction) then relaxed it for up to 12 steps, towards 0.12 eV/Å. Atoms tagged 0 stayed where the potentials put them, and those tagged 2 moved as one body. The undoped stacks' and crystalline oxides' values were calculated beforehand in our DFT code, with the same PAW files. A threshold shift is the vacuum step of a blank, which is the same stack with a layer of HfO₂, less this stack's. The learned potential is poor for open 4f shells, so it melted Lu in place of Tm, and only the DFT relaxation tells the two apart. There Tm is trivalent, with its 4f electrons held in the core, so their levels are left out of the gap.", "check_against_measurements": "This method missed its check: for six elements, differences between mean shifts were 0.32 V off, where 0.25 was allowed and predicting no change gives 0.44. That supports a large change's direction, and not its size. The other quantities are unchecked. No measured shift was compared for Tm.", "limits": "There is no silicon channel, gate metal or fixed charge, and the layer was put at the interface by hand. The potentials have no explicit long-range electrostatics. PET-MAD's energies favour large dipoles more than r²SCAN's do, so it probably exaggerates differences between layers. The slab's free faces can set its gap. The melt's height is fixed by an assumed volume for each oxide, which the added thickness mostly repeats.", "note": "This is one small glass. Its step scatters from glass to glass by 0.6 to 1.2 V, depending on the layer, so only the mean of many is a prediction. A state's shares are as our DFT code divides it among the atoms, and another division would give other shares.", "caution": "Some of these results are doubtful; see the notes after them.", "zero_of_the_shifts": "The blank only adds HfO₂ to HfO₂, which should shift nothing, yet its vacuum step lies 0.26 ± 0.05 V from that of the stack with no layer, for an unknown cause. So the zero of these shifts is unsure by about that much, and those from the blank were mostly more negative than the measured ones.", "threshold_shift_of_all_cells_V": {"mean": -0.266, "standard_error": 0.083, "cells": 126, "mean_from_the_stack_with_no_layer": -0.01}, "r2SCAN": {"vacuum_step_hafnia_less_silica_eV": -2.093, "slab_gap_eV": 3.85, "highest_filled_state_shares": {"O": 0.95, "Si": 0.03, "Hf": 0.0, "Tm": 0.02}, "lowest_empty_state_shares": {"O": 0.4, "Si": 0.0, "Hf": 0.6, "Tm": 0.0}, "threshold_shift_V": 0.485, "largest_force_left_eV_per_angstrom": 0.103, "dopants": {"Tm": {"effective_coordination_number": 5.45, "oxygen_bond_angstrom": 2.225, "share_of_its_oxygens_on_Si": 0.42, "share_of_its_oxygens_on_Hf": 0.73}}, "Si_O_Si_bridges": 40, "oxygens_on_one_Si": 16, "O_O_bonds": 0}, "structure_from_the_learned_potentials": {"cell_angstrom": [10.5, 10.5, 29.0], "elements": "O O O Si O Si O Si O O O Si Si O Si O Si O O Si O O O Si Si O O O Si Si O Si O Si O Si O Si O Si O O Si O Si O O O O Si O O O O O O O O O O Si O Si O Si O O O O O Si O Hf Hf O Hf O O O O O O Hf O Hf Hf O Hf O Hf O O O O O Hf Hf Hf O O Hf O Hf O O O O Hf Hf O O O Hf O O O Hf O O Hf O O O Hf O O O O O O Hf O Hf O O O Hf O O Hf O O Hf O O O O O O Tm O Tm O Tm O O Tm O O Tm Tm O Tm Tm", "tags": "11101001101000111110100100000011100101010110010010110101001111001000111022211212212212111122111211121212112121212212112221222121211121221212122111111111111111111111", "positions_angstrom": [[2.772, 5.864, 10.127], [5.538, 3.084, 10.467], [4.813, 0.063, 9.87], [3.048, 6.274, 8.533], [6.179, 9.748, 12.431], [3.704, 4.766, 6.068], [3.866, 1.414, 7.578], [4.592, 2.569, 11.697], [1.592, 0.152, 16.003], [5.513, 8.206, 5.453], [6.531, 4.67, 12.223], [8.765, 9.824, 6.386], [5.03, 0.634, 8.395], [2.208, 0.648, 5.629], [3.606, 10.316, 10.949], [6.305, 8.194, 10.113], [5.64, 7.126, 9.113], [8.374, 9.289, 11.156], [8.409, 1.35, 9.93], [8.962, 6.721, 6.577], [3.67, 9.18, 12.065], [8.94, 5.704, 7.857], [10.147, 10.12, 5.541], [2.575, 4.662, 11.226], [7.987, 1.631, 8.372], [7.657, 6.452, 5.606], [0.04, 3.918, 9.014], [5.44, 9.821, 7.504], [5.764, 9.775, 5.897], [8.961, 4.293, 8.653], [2.331, 3.435, 10.186], [6.96, 8.64, 11.547], [1.117, 1.579, 8.803], [3.611, 1.467, 5.978], [2.461, 5.691, 5.465], [2.588, 9.493, 16.524], [8.666, 0.412, 7.576], [9.871, 2.453, 12.514], [1.766, 6.825, 7.712], [1.121, 10.489, 9.108], [6.324, 6.992, 7.65], [7.962, 4.346, 9.946], [9.458, 7.532, 15.151], [6.371, 1.542, 8.445], [6.106, 6.777, 6.045], [9.184, 0.942, 12.361], [8.414, 3.063, 7.723], [5.112, 5.533, 5.642], [2.375, 10.003, 9.951], [1.471, 6.856, 6.103], [5.461, 2.17, 13.005], [10.392, 10.179, 10.095], [4.819, 0.511, 5.301], [9.788, 4.04, 15.761], [8.879, 8.308, 6.982], [5.714, 5.672, 9.849], [3.632, 4.993, 7.688], [3.628, 3.132, 5.655], [6.867, 7.362, 12.568], [0.154, 2.471, 11.124], [9.083, 0.199, 10.858], [1.458, 4.969, 12.346], [1.202, 9.896, 6.048], [1.726, 8.403, 5.568], [6.46, 4.452, 10.636], [1.096, 9.805, 7.652], [4.09, 7.516, 8.731], [7.354, 10.024, 5.569], [8.161, 1.448, 14.836], [9.79, 6.337, 14.028], [0.92, 2.832, 9.772], [10.402, 6.494, 5.835], [4.122, 9.569, 23.265], [9.379, 9.564, 23.277], [5.269, 0.816, 23.699], [8.105, 6.026, 19.546], [1.734, 4.376, 20.054], [0.343, 2.564, 21.88], [9.664, 9.032, 14.659], [5.594, 6.068, 21.88], [5.265, 4.318, 23.694], [1.622, 7.734, 20.063], [4.118, 6.065, 23.264], [8.125, 2.564, 21.694], [3.221, 9.633, 19.529], [1.46, 0.816, 22.162], [7.044, 4.342, 20.023], [0.417, 0.668, 18.244], [7.206, 6.214, 17.827], [0.485, 7.61, 18.318], [0.346, 9.566, 21.882], [8.12, 6.067, 21.693], [6.945, 4.243, 15.338], [1.493, 2.49, 18.066], [2.072, 6.198, 17.881], [1.455, 7.814, 22.158], [3.143, 6.143, 19.61], [0.401, 4.585, 14.034], [10.326, 7.204, 16.481], [2.829, 0.82, 23.637], [2.853, 2.688, 19.554], [0.022, 7.81, 23.692], [3.291, 6.139, 15.903], [5.264, 7.816, 23.695], [4.161, 4.334, 19.184], [4.12, 1.035, 19.24], [8.083, 0.816, 23.655], [6.395, 7.905, 16.683], [4.119, 2.565, 23.267], [6.855, 0.812, 19.997], [2.868, 6.062, 21.675], [9.986, 6.04, 18.998], [1.456, 4.314, 22.16], [2.874, 9.577, 21.677], [1.665, 4.988, 15.494], [5.6, 9.569, 21.885], [8.01, 2.529, 19.538], [4.15, 4.285, 16.292], [2.825, 4.317, 23.633], [9.377, 2.561, 23.276], [0.34, 6.063, 21.876], [0.42, 2.361, 13.768], [8.08, 7.816, 23.65], [6.71, 4.316, 22.176], [0.022, 4.313, 23.694], [6.812, 2.59, 17.825], [2.872, 2.564, 21.676], [9.695, 1.287, 16.812], [2.826, 7.818, 23.627], [9.754, 9.186, 18.593], [8.055, 9.706, 19.534], [9.139, 3.572, 18.279], [9.374, 6.062, 23.276], [6.887, 9.526, 17.828], [8.079, 4.315, 23.65], [8.129, 9.574, 21.694], [8.282, 2.858, 16.248], [0.026, 0.813, 23.697], [3.973, 9.79, 17.334], [6.714, 0.817, 22.179], [1.748, 9.331, 18.03], [5.599, 2.566, 21.886], [6.709, 7.817, 22.177], [4.161, 7.89, 19.641], [3.796, 3.974, 12.157], [5.734, 9.066, 15.154], [9.15, 3.863, 12.898], [5.346, 1.672, 15.651], [1.682, 0.728, 20.002], [5.503, 0.79, 17.547], [2.73, 8.162, 15.64], [5.06, 3.747, 14.456], [4.466, 6.129, 14.284], [4.881, 8.108, 13.423], [3.523, 1.36, 11.529], [4.836, 6.714, 17.142], [0.516, 4.423, 17.537], [7.363, 7.843, 20.054], [7.842, 7.211, 15.398], [5.692, 4.632, 17.659], [6.36, 0.568, 14.141], [9.369, 0.99, 19.516], [7.723, 5.581, 13.64], [10.222, 0.52, 14.872]]}, "structure_after_r2SCAN": {"cell_angstrom": [10.5, 10.5, 29.0], "elements": "O O O Si O Si O Si O O O Si Si O Si O Si O O Si O O O Si Si O O O Si Si O Si O Si O Si O Si O Si O O Si O Si O O O O Si O O O O O O O O O O Si O Si O Si O O O O O Si O Hf Hf O Hf O O O O O O Hf O Hf Hf O Hf O Hf O O O O O Hf Hf Hf O O Hf O Hf O O O O Hf Hf O O O Hf O O O Hf O O Hf O O O Hf O O O O O O Hf O Hf O O O Hf O O Hf O O Hf O O O O O O Tm O Tm O Tm O O Tm O O Tm Tm O Tm Tm", "tags": "11101001101000111110100100000011100101010110010010110101001111001000111022211212212212111122111211121212112121212212112221222121211121221212122111111111111111111111", "positions_angstrom": [[2.796, 5.951, 10.114], [5.542, 3.185, 10.386], [4.828, 0.115, 9.887], [3.048, 6.274, 8.533], [6.158, 9.893, 12.284], [3.704, 4.766, 6.068], [3.866, 1.414, 7.578], [4.577, 2.634, 11.577], [1.905, 0.438, 15.64], [5.513, 8.206, 5.453], [6.553, 4.709, 12.245], [8.765, 9.824, 6.386], [5.03, 0.634, 8.395], [2.208, 0.648, 5.629], [3.578, 10.421, 10.916], [6.348, 8.312, 10.011], [5.646, 7.184, 9.098], [8.409, 9.42, 11.149], [8.442, 1.437, 9.926], [8.962, 6.721, 6.577], [3.58, 9.376, 12.108], [8.94, 5.704, 7.857], [10.147, 10.12, 5.541], [2.625, 4.715, 11.133], [7.987, 1.631, 8.372], [7.657, 6.452, 5.606], [0.04, 3.918, 9.014], [5.44, 9.821, 7.504], [5.764, 9.775, 5.897], [8.961, 4.293, 8.653], [2.415, 3.524, 10.047], [6.968, 8.774, 11.446], [1.195, 1.61, 8.734], [3.611, 1.467, 5.978], [2.461, 5.691, 5.465], [2.889, 9.81, 16.224], [8.666, 0.412, 7.576], [9.959, 2.656, 12.407], [1.766, 6.825, 7.712], [1.157, 10.53, 9.074], [6.324, 6.992, 7.65], [7.972, 4.384, 9.953], [9.641, 7.801, 14.906], [6.371, 1.542, 8.445], [6.106, 6.777, 6.045], [9.267, 1.117, 12.325], [8.414, 3.063, 7.723], [5.112, 5.533, 5.642], [2.416, 10.015, 9.882], [1.471, 6.856, 6.103], [5.47, 2.221, 12.851], [10.451, 10.275, 10.105], [4.819, 0.511, 5.301], [9.916, 4.403, 15.597], [8.879, 8.308, 6.982], [5.748, 5.779, 9.913], [3.632, 4.993, 7.688], [3.628, 3.132, 5.655], [6.892, 7.514, 12.474], [0.307, 2.496, 11.071], [9.147, 0.31, 10.85], [1.49, 5.074, 12.188], [1.202, 9.896, 6.048], [1.726, 8.403, 5.568], [6.478, 4.523, 10.637], [1.096, 9.805, 7.652], [4.09, 7.516, 8.731], [7.354, 10.024, 5.569], [8.384, 1.722, 14.665], [9.932, 6.599, 13.795], [1.009, 2.87, 9.69], [10.402, 6.494, 5.835], [4.42, 9.95, 22.99], [9.677, 9.945, 23.002], [5.567, 1.197, 23.424], [8.375, 6.38, 19.29], [1.999, 4.75, 19.775], [0.64, 2.945, 21.605], [9.821, 9.296, 14.401], [5.892, 6.449, 21.605], [5.563, 4.7, 23.419], [1.917, 8.138, 19.78], [4.416, 6.447, 22.989], [8.423, 2.946, 21.419], [3.458, 9.966, 19.243], [1.758, 1.197, 21.887], [7.31, 4.708, 19.769], [0.68, 1.018, 18.017], [7.458, 6.557, 17.6], [0.746, 7.964, 18.035], [0.643, 9.947, 21.607], [8.418, 6.449, 21.418], [7.086, 4.535, 15.208], [1.753, 2.838, 17.824], [2.322, 6.562, 17.62], [1.752, 8.196, 21.883], [3.434, 6.508, 19.326], [0.508, 4.835, 13.892], [10.57, 7.524, 16.213], [3.126, 1.202, 23.362], [3.142, 3.065, 19.272], [0.32, 8.192, 23.417], [3.496, 6.354, 15.684], [5.562, 8.198, 23.42], [4.427, 4.7, 18.924], [4.367, 1.398, 18.997], [8.381, 1.198, 23.38], [6.631, 8.216, 16.496], [4.417, 2.947, 22.992], [7.121, 1.161, 19.723], [3.166, 6.444, 21.4], [10.255, 6.415, 18.758], [1.754, 4.695, 21.885], [3.171, 9.958, 21.402], [1.824, 5.26, 15.298], [5.898, 9.95, 21.61], [8.275, 2.888, 19.3], [4.341, 4.546, 16.079], [3.123, 4.698, 23.358], [9.674, 2.943, 23.002], [0.638, 6.444, 21.602], [0.533, 2.636, 13.646], [8.377, 8.198, 23.375], [7.008, 4.698, 21.901], [0.32, 4.694, 23.419], [7.076, 2.915, 17.609], [3.17, 2.945, 21.401], [9.976, 1.628, 16.586], [3.124, 8.199, 23.352], [10.041, 9.55, 18.335], [8.345, 10.064, 19.27], [9.4, 3.922, 18.077], [9.672, 6.443, 23.001], [7.186, 9.856, 17.585], [8.376, 4.696, 23.375], [8.426, 9.955, 21.419], [8.483, 3.137, 16.028], [0.324, 1.194, 23.422], [4.239, 10.12, 17.1], [7.012, 1.198, 21.904], [2.01, 9.663, 17.705], [5.897, 2.948, 21.611], [7.007, 8.198, 21.902], [4.447, 8.253, 19.364], [3.815, 4.038, 12.088], [5.974, 9.37, 14.999], [9.236, 4.072, 12.736], [5.661, 1.953, 15.458], [1.942, 1.067, 19.741], [5.796, 1.094, 17.358], [3.12, 8.478, 15.33], [5.224, 3.938, 14.203], [4.58, 6.304, 14.037], [4.869, 8.374, 13.398], [3.449, 1.487, 11.413], [5.072, 6.986, 16.88], [0.746, 4.77, 17.329], [7.648, 8.208, 19.795], [8.04, 7.491, 15.206], [5.98, 4.945, 17.348], [6.604, 0.77, 13.942], [9.64, 1.346, 19.278], [7.84, 5.826, 13.489], [10.453, 0.764, 14.661]]}, "notes_on_the_results": {"known_limit": "Where our DFT code holds a lanthanide's 4f shell in the core, it uses pslibrary's PAW files with an added f projector. That projector was set by agreement with VASP, so a repeat in VASP isn't wholly independent. "}, "run_times": ["melt and quench of 2 cells with the learned potential PET-MAD, 64 runs (164 atoms): 2,026 to 4,630 s each on 4 vCPUs (AMD EPYC, Intel Xeon).", "r²SCAN relaxation in our DFT code, 127 runs (164 atoms): 117 to 1,345 s each on 16 vCPUs (AMD EPYC, Intel Xeon).", "HSE06 single point in our DFT code, 4 runs (164 atoms): 503 to 930 s each on 16 vCPUs (AMD EPYC, Intel Xeon)."]}